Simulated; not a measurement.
{"formula": "La2Ag3In4Ga", "space_group": "P-4m2", "property": "orbital make-up of the electronic states", "method": {"name": "r²SCAN, with Löwdin's projections of the states", "program": "our DFT code", "known_error": "In our tests on 61 crystals, our DFT code and VASP agreed within 0.05 eV on a centre and 1 point on a share nine times in ten, but another choice of orbitals often changes a share by 10 to 60% of itself, and typically moves a centre by 0.1 eV, or by 0.3 for an early metal's d and 0.7 for a metal's p."}, "notes": ["Our DFT code projects the states on free atoms' orbitals, made orthogonal by Löwdin's method, and our own script averages over energy, so counts and shares are approximate.", "A shell's centre is the mean energy of the middle 80% of its filled states, over all its element's atoms, and its marks are the means around their 10% and 90% points. Its count includes its share of the bonds, so a formally empty shell has one too.", "Energies are from the Fermi level, and states are counted down to −12 eV, or −17 for La 5d, In 5s, In 5p, Ga 4s and Ga 4p. A shell may have gaps between its marks, so its centre is a mean and needn't be a level. Weight in a distant band can pull a mark far out, and the centre too.", "Densities of states are of both spins, and are converged to about 5%, except beside narrow peaks and in dips. Those at the Fermi level are averaged over about 0.1 eV, so beside a steep edge they take in its tail.", "The rest of the states lies in shells that aren't named, such as most elements' outer s, or in no orbital, as between the atoms. Most metals' empty p shells aren't projected on, so their neighbours' counts and shares take in part of that weight.", "The d shell of La is wide enough to take in part of the neighbours' states, so its weight in the filled states and at the Fermi level can be too high.", "The f shell of La is empty in the free atom, so its count is mixed in from other states, and its weight in the filled states and at the Fermi level depends much on the projection.", "These states are calculated without spin–orbit coupling, which would split In 5p."], "values": {"filled_shells": {"La 5d": {"electrons_per_atom": 2.1, "centre_eV": -1.84, "lower_mark_eV": -6.0, "upper_mark_eV": -0.2}, "La 4f": {"electrons_per_atom": 0.1, "centre_eV": -1.29, "lower_mark_eV": -4.6, "upper_mark_eV": -0.1}, "Ag 4d": {"electrons_per_atom": 9.7, "centre_eV": -5.19, "lower_mark_eV": -5.9, "upper_mark_eV": -4.4}, "In 5s": {"electrons_per_atom": 1.2, "centre_eV": -5.75, "lower_mark_eV": -8.2, "upper_mark_eV": -1.9}, "In 5p": {"electrons_per_atom": 2.3, "centre_eV": -2.5, "lower_mark_eV": -6.4, "upper_mark_eV": -0.4}, "Ga 4s": {"electrons_per_atom": 1.1, "centre_eV": -6.52, "lower_mark_eV": -8.8, "upper_mark_eV": -2.6}, "Ga 4p": {"electrons_per_atom": 2.2, "centre_eV": -3.08, "lower_mark_eV": -7.0, "upper_mark_eV": -0.7}}, "states_at_the_fermi_level_per_eV_per_atom": 0.41, "mean_states_per_eV_per_atom_in_ranges_from_the_fermi_level": {"−1.5 to 0 eV": 0.53, "−0.3 to 0 eV": 0.49, "0 to 0.3 eV": 0.38, "0 to 1.5 eV": 0.47}, "shares_at_the_fermi_level_percent": {"La 5d": 40, "In 5p": 35, "Ga 4p": 5, "La 4f": 5, "Ag 4d": 4, "In 5s": 3, "Ga 4s": 1, "the rest": 7}, "states_at_the_fermi_level_per_eV_per_atom_of_its_element": {"La 5d": 0.82, "La 4f": 0.097, "Ag 4d": 0.061, "In 5s": 0.034, "In 5p": 0.36, "Ga 4s": 0.038, "Ga 4p": 0.2}}, "structure": {"cell": {"a": 4.587, "c": 11.536}, "sites": [["La", "2g", 0, 0.5, 0.2423], ["Ag", "1a", 0, 0, 0], ["Ag", "2g", 0, 0.5, 0.6378], ["In", "1c", 0.5, 0.5, 0.5], ["In", "1d", 0, 0, 0.5], ["In", "2g", 0, 0.5, 0.8678], ["Ga", "1b", 0.5, 0.5, 0]], "relaxed_in": "r²SCAN", "starting_structure": "a calculated one from the Alexandria database"}, "ground_state": {"method": "r²SCAN", "program": "our DFT code", "energy_above_hull_meV_per_atom": 27, "magnetic_order": "none"}, "notes_on_the_results": {"notes": ["Within 1.5 eV of the Fermi level the density of states, per eV and atom and averaged over about 0.1 eV, is highest (2.16) at the upper end of that range. Within 1.5 eV of the Fermi level it is lowest (0.25) at +1.05 eV."]}, "run_times": {"this_property": ["Our DFT code, r²SCAN single point with density of states (10 atoms, 192 k-points, 1,176-point k-mesh for the density of states): 34 s on 16 vCPUs (AMD EPYC)."]}}